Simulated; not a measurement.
{"film": "amorphous In–Ga–Zn oxide (In:Ga:Zn = 1:3:2)", "defect": "none", "method": "Plane-wave PAW DFT in VASP 6.6.1, with the potentials In_d, Ga_d_GW, Zn, O and H, at 450 eV, in a periodic amorphous cell of about 72 metal atoms, made self-consistent at the one k-point (¼, ¼, ¼). Each run begins with a rough one in PBEsol, which in a charged cell gives a BRMIX warning, as it starts from neutral atoms. Every run is a single point at a structure that r²SCAN relaxed in our DFT code, in a cell that a learned potential had quenched. r²SCAN and LAK are meta-GGAs, and HSE06 is a screened hybrid. A quadrupole coupling, as NMR sees it, is C_Q = eQV_zz/h, where V_zz is the largest principal value in size of the electric field gradient at the nucleus, with the atoms at rest and no spin. η is that tensor's asymmetry, from 0 to 1, and near 1 the sign of C_Q means little. Q is 2.85783 for ²H, −25.58 for ¹⁷O, 772 for ¹¹⁵In, 107 for ⁷¹Ga and 122 for ⁶⁷Zn, in mb (Pyykkö, Mol. Phys. 116, 1328, 2018), the last good to 8%. The cores are frozen, so their polarisation is left out. Semicore r²SCAN frees the s and p shells under the metals' d shells, with their _sv_GW potentials at 520 eV. In, Ga and Zn count as bonded to O within 2.65, 2.35 and 2.5 Å, and to H within 2.45, 2.2 and 2.25, and H to O within 1.3.", "film's_making": "The film is modelled by 8 cubic, periodic and stoichiometric cells of 168 atoms, with no surface and no hydrogen of their own. A learned potential cooled each from a melt, at 10 K/ps from 1,900 to 700 K, at no pressure. r²SCAN relaxed the cells to zero pressure, though a cube keeps a shear stress of about 1 GPa, and aged them: it put a vacancy (neutral, and +2) or a proton at each O, or a hydride beside each metal atom, relaxed, undid that and relaxed again, and kept any form that was over 0.04 eV lower with no O–O or metal–metal bond. A wider search can still find lower ones. A sputtered or ALD film isn't made so, and its structure may differ.", "known_errors": "Against PySCF's r²SCAN with all electrons in 11 small molecules, the gradients at In, Ga and Zn were on average 10 to 12% too small with the usual potentials, and 2 to 4% with semicore ones, which free the next s and p shells. With either they were about 4% too small at O, and 3% too large at H. In four cells of amorphous InGaZnO₄, semicore potentials raised In's by 10%, Ga's by 9% and Zn's by 4%. No value here is corrected for that. In five defects' cells with the usual potentials, a cutoff of 600 eV or four k-points moved an element's in r²SCAN by under 1% on average. No larger cell was tried, and no second code has repeated a film.", "lab_check": "Against seven measured couplings of Zn, Ga and O in crystalline oxides and hydroxides, r²SCAN's median miss was 20%, which misses our bar of 15%, LAK's 20% and HSE06's 18%. r²SCAN's were 20 to 26% too small at three Ga, 43% at the one Zn, and up to 17% too large at three O. With semicore potentials, which we tried afterwards, its median miss was 18%. We found none at In or H, or in a film.", "series": "Quadrupole couplings: perfect cells of amorphous In–Ga–Zn oxide (In:Ga:Zn = 1:3:2)", "cell": {"name": "cell 1", "atoms": "In12 Ga36 Zn24 O96", "side_Å": 12.82, "film's_density_g/cm³": 5.48}, "¹¹⁵In": {"columns": "the atom (and its neighbours), its shortest and longest bonds in Å, C_Q in MHz in r²SCAN, LAK, HSE06 and semicore r²SCAN, and η in r²SCAN", "rows": ["0 (5 O) 2.02 2.33 -322 -320 -345 -346 0.33", "1 (4 O) 2.01 2.12 -278 -274 -297 -312 0.44", "2 (5 O) 2.08 2.26 -280 -277 -296 -306 0.61", "3 (5 O) 2.06 2.32 403 397 422 453 0.20", "4 (6 O) 2.10 2.47 199 196 209 211 0.93", "5 (6 O) 2.16 2.30 122 120 130 135 0.24", "6 (5 O) 2.08 2.18 153 152 162 174 0.74", "7 (6 O) 2.04 2.48 337 334 353 360 0.58", "8 (5 O) 2.03 2.40 -268 -266 -282 -287 0.56", "9 (5 O) 2.04 2.61 265 261 278 286 0.86", "10 (5 O) 2.07 2.19 218 217 230 -242 0.99", "11 (5 O) 2.05 2.28 -169 -167 -180 -185 0.53"], "mean_size_of_C_Q_MHz": {"all": {"r²SCAN": 251, "LAK": 248, "HSE06": 265, "semicore r²SCAN": 275}, "the 8 with 5 O": {"r²SCAN": 260, "LAK": 257, "HSE06": 274, "semicore r²SCAN": 285}, "the 3 with 6 O": {"r²SCAN": 220, "LAK": 217, "HSE06": 230, "semicore r²SCAN": 235}}}, "⁷¹Ga": {"columns": "the atom (and its neighbours), its shortest and longest bonds in Å, C_Q in MHz in r²SCAN, LAK, HSE06 and semicore r²SCAN, and η in r²SCAN", "rows": ["12 (4 O) 1.83 1.90 -22.0 -22.0 -23.0 -24.6 0.87", "13 (4 O) 1.79 1.86 16.4 16.4 17.2 18.3 0.37", "14 (4 O) 1.82 1.88 -14.6 -14.6 -15.4 -16.0 0.90", "15 (4 O) 1.79 1.86 -17.8 -17.9 -18.7 -19.7 0.69", "16 (6 O) 1.91 2.34 19.6 19.7 20.0 20.6 0.39", "17 (5 O) 1.87 2.03 -10.8 -10.9 -11.1 -11.8 0.61", "18 (4 O) 1.82 1.92 -15.5 -15.5 -16.3 -16.7 0.76", "19 (4 O) 1.83 1.87 26.4 26.3 27.1 29.1 0.19", "20 (4 O) 1.82 1.89 22.3 22.3 23.1 24.4 0.22", "21 (4 O) 1.81 1.91 -21.7 -21.8 -22.9 -24.1 0.50", "22 (4 O) 1.84 1.90 11.7 11.7 12.2 13.1 0.54", "23 (4 O) 1.81 1.92 -14.6 -14.5 -15.1 -15.4 0.47", "24 (4 O) 1.82 1.86 11.2 11.2 11.7 12.3 0.53", "25 (4 O) 1.82 1.89 16.7 16.8 17.1 17.7 0.41", "26 (4 O) 1.84 1.94 16.5 16.5 17.2 18.1 0.27", "27 (4 O) 1.84 1.87 17.2 -17.2 17.7 -19.4 0.98", "28 (4 O) 1.83 1.91 -15.4 -15.4 -16.0 -16.9 0.85", "29 (4 O) 1.81 1.88 11.5 11.6 12.2 12.7 0.61", "30 (4 O) 1.83 1.90 14.3 14.3 14.8 15.7 0.65", "31 (4 O) 1.82 1.90 26.8 26.8 27.7 29.1 0.15", "32 (4 O) 1.85 1.87 22.3 22.1 23.1 24.3 0.71", "33 (4 O) 1.83 1.88 -14.8 -14.8 -15.4 -16.3 0.53", "34 (5 O) 1.85 2.19 -14.5 -14.7 -15.0 -16.0 0.55", "35 (4 O) 1.83 1.88 -16.0 -16.1 -16.7 -17.5 0.36", "36 (5 O) 1.85 2.07 11.8 12.0 12.4 12.5 0.32", "37 (5 O) 1.90 2.05 18.4 18.5 19.1 20.5 0.34", "38 (5 O) 1.89 2.06 15.2 15.2 15.6 16.8 0.24", "39 (4 O) 1.80 1.84 8.7 8.6 9.1 9.1 0.82", "40 (5 O) 1.90 2.07 19.5 19.7 20.1 21.4 0.71", "41 (4 O) 1.82 1.90 -15.8 -15.9 -16.2 -17.4 0.52", "42 (4 O) 1.82 1.89 19.4 19.5 20.1 21.3 0.39", "43 (4 O) 1.80 1.88 23.0 23.0 23.8 25.3 0.72", "44 (4 O) 1.84 1.89 -11.0 -11.1 -11.5 -12.2 0.47", "45 (5 O) 1.89 2.03 13.8 13.9 14.2 15.6 0.98", "46 (4 O) 1.79 1.91 16.8 16.8 17.4 18.2 0.51", "47 (4 O) 1.82 1.94 -19.9 -20.0 -21.0 -22.0 0.42"], "mean_size_of_C_Q_MHz": {"all": {"r²SCAN": 16.8, "LAK": 16.8, "HSE06": 17.4, "semicore r²SCAN": 18.4}, "the 28 with 4 O": {"r²SCAN": 17.2, "LAK": 17.2, "HSE06": 17.8, "semicore r²SCAN": 18.8}, "the 7 with 5 O": {"r²SCAN": 14.9, "LAK": 15.0, "HSE06": 15.4, "semicore r²SCAN": 16.4}}}, "⁶⁷Zn": {"columns": "the atom (and its neighbours), its shortest and longest bonds in Å, C_Q in MHz in r²SCAN, LAK, HSE06 and semicore r²SCAN, and η in r²SCAN", "rows": ["48 (4 O) 1.89 2.07 21.9 22.3 22.5 22.3 0.55", "49 (5 O) 1.96 2.24 -20.1 -20.4 -20.8 -21.0 0.35", "50 (4 O) 1.94 2.06 18.9 19.3 19.5 19.2 0.44", "51 (5 O) 1.95 2.16 -13.9 -14.1 -14.3 -14.1 0.50", "52 (4 O) 1.92 2.08 23.3 23.8 23.6 23.7 0.41", "53 (5 O) 1.99 2.28 18.4 18.7 18.7 19.6 0.93", "54 (4 O) 1.94 2.07 22.9 23.3 23.2 24.0 0.68", "55 (4 O) 1.95 2.02 23.6 24.1 23.9 24.9 0.33", "56 (4 O) 1.86 2.15 24.6 24.9 -25.4 25.3 0.99", "57 (4 O) 1.90 2.00 -17.9 -18.1 -18.7 -18.4 0.23", "58 (4 O) 1.92 2.02 15.2 15.6 15.6 15.1 0.07", "59 (4 O) 1.92 2.20 27.6 28.0 27.8 29.2 0.85", "60 (5 O) 2.00 2.31 -19.2 -19.5 -19.6 -20.1 0.91", "61 (4 O) 1.89 2.01 16.9 17.0 17.4 17.6 0.93", "62 (4 O) 1.93 2.04 31.8 32.5 32.1 33.6 0.51", "63 (4 O) 1.88 2.07 -22.4 -22.6 -23.1 -22.3 0.89", "64 (4 O) 1.91 2.01 22.2 22.6 22.5 23.0 0.52", "65 (4 O) 1.92 2.15 22.1 22.8 22.8 21.9 0.33", "66 (4 O) 1.90 1.98 -15.5 -15.7 -16.0 -15.8 0.43", "67 (4 O) 1.93 2.09 19.2 19.6 19.6 19.6 0.91", "68 (4 O) 1.94 2.12 26.5 27.1 27.0 27.9 0.66", "69 (5 O) 1.94 2.25 -20.7 -21.0 -21.4 -20.0 0.45", "70 (4 O) 1.95 2.05 20.7 21.1 20.8 23.0 0.54", "71 (4 O) 1.85 2.05 -27.7 -27.7 -29.2 -28.8 0.37"], "mean_size_of_C_Q_MHz": {"all": {"r²SCAN": 21.4, "LAK": 21.7, "HSE06": 21.9, "semicore r²SCAN": 22.1}, "the 19 with 4 O": {"r²SCAN": 22.2, "LAK": 22.5, "HSE06": 22.7, "semicore r²SCAN": 22.9}, "the 5 with 5 O": {"r²SCAN": 18.4, "LAK": 18.8, "HSE06": 19.0, "semicore r²SCAN": 19.0}}}, "¹⁷O": {"columns": "the atom (and its neighbours), its shortest and longest bonds in Å, C_Q in MHz in r²SCAN, LAK, HSE06 and semicore r²SCAN, and η in r²SCAN", "rows": ["72 (Ga3) 1.83 2.07 5.38 5.02 5.58 5.40 0.71", "73 (Ga2Zn) 1.86 2.04 -3.45 -3.35 -3.53 -3.46 0.84", "74 (GaZn2) 1.82 2.06 5.62 5.27 5.77 5.63 0.88", "75 (In3Ga) 1.86 2.26 -2.91 -2.78 -2.96 -2.90 0.85", "76 (InGaZn2) 1.86 2.25 2.67 2.58 2.76 2.67 0.65", "77 (Ga3) 1.86 1.89 5.63 5.31 5.79 5.65 0.42", "78 (InGa2) 1.86 2.15 5.79 5.43 6.01 5.81 0.40", "79 (InGa2) 1.85 2.17 5.06 4.80 5.22 5.06 0.45", "80 (InGaZn) 1.83 2.05 5.37 5.01 5.59 5.37 0.67", "81 (InGaZn2) 1.89 2.15 2.23 2.17 2.30 2.24 0.59", "82 (Ga2Zn) 1.88 1.93 6.00 5.72 6.14 6.01 0.35", "83 (In2Zn2) 1.93 2.28 2.75 2.59 2.89 2.74 0.88", "84 (Ga3) 1.85 1.92 5.43 5.05 5.64 5.44 0.26", "85 (Ga2Zn2) 1.90 2.06 3.37 3.27 3.42 3.36 0.52", "86 (GaZn2) 1.80 2.02 4.57 4.17 4.77 4.58 0.74", "87 (In2GaZn) 2.02 2.31 3.16 2.93 3.33 3.14 0.84", "88 (Ga2Zn) 1.90 1.98 4.64 4.42 4.77 4.65 0.63", "89 (Ga3) 1.88 1.90 6.46 6.05 6.65 6.48 0.55", "90 (InGaZn) 1.91 2.02 5.13 4.82 5.30 5.14 0.36", "91 (InGaZn) 1.82 2.17 5.34 4.99 5.55 5.34 0.25", "92 (InGaZn) 1.85 2.10 5.11 4.75 5.31 5.12 0.27", "93 (GaZn2) 1.85 1.95 4.37 4.17 4.48 4.37 0.78", "94 (Ga2Zn) 1.83 2.00 -6.31 -6.07 -6.49 -6.33 0.78", "95 (In2GaZn) 1.94 2.25 2.39 2.26 2.52 2.39 0.72", "96 (In3Ga) 1.92 2.47 2.43 2.28 2.57 2.43 0.85", "97 (InGaZn) 1.87 2.12 4.33 4.11 4.47 4.33 0.59", "98 (Ga2Zn) 1.82 2.05 5.24 4.91 5.42 5.24 0.59", "99 (Ga2Zn) 1.84 1.95 -2.69 -2.57 -2.83 -2.71 0.55", "100 (Ga2Zn2) 1.95 2.05 -2.16 -2.15 -2.20 -2.16 0.66", "101 (GaZn3) 1.85 2.16 -2.41 -2.27 -2.54 -2.43 0.67", "102 (Ga3) 1.83 1.96 4.40 4.05 4.64 4.42 0.51", "103 (InGa2) 1.82 2.12 4.35 3.99 4.58 4.36 0.18", "104 (In2Ga) 1.82 2.10 5.35 4.89 5.63 5.35 0.17", "105 (Ga2Zn) 1.85 1.94 5.51 5.13 5.69 5.51 0.64", "106 (InZn2) 1.92 2.01 5.28 4.87 5.51 5.27 0.59", "107 (In2Ga2) 1.84 2.61 5.48 5.21 5.67 5.50 0.34", "108 (Ga2Zn) 1.83 2.03 5.09 4.75 5.25 5.09 0.34", "109 (Ga2Zn) 1.82 2.08 4.62 4.31 4.82 4.63 0.30", "110 (InGaZn) 1.84 2.13 3.40 3.15 3.56 3.40 0.85", "111 (InGaZn) 1.80 2.07 3.48 3.21 3.66 3.48 0.52", "112 (Ga2Zn) 1.83 2.03 5.30 4.95 5.46 5.31 0.68", "113 (Ga2Zn) 1.85 1.98 4.91 4.57 5.13 4.92 0.15", "114 (GaZn3) 1.87 2.15 -3.03 -3.01 -3.11 -3.04 0.67", "115 (InGa2) 1.84 2.11 5.12 4.90 5.24 5.13 0.41", "116 (InGa3) 1.86 2.30 2.35 2.21 2.45 2.36 0.97", "117 (InGa2Zn) 1.92 2.10 2.51 2.37 2.64 2.50 0.72", "118 (Ga2Zn) 1.82 2.00 4.36 4.07 4.54 4.37 0.72", "119 (Ga2Zn2) 1.90 2.14 -3.04 -2.89 -3.20 -3.05 0.89", "120 (Ga2Zn) 1.83 1.98 5.51 5.09 5.70 5.52 0.45", "121 (Ga2Zn) 1.79 2.08 4.77 4.41 4.98 4.79 0.59", "122 (GaZn3) 1.87 1.98 2.12 2.05 2.17 2.12 0.09", "123 (InZn3) 1.97 2.12 1.44 1.31 1.54 1.44 0.38", "124 (InGaZn) 1.85 2.14 4.74 4.41 4.93 4.74 0.77", "125 (InGaZn) 1.86 2.03 5.90 5.45 6.13 5.90 0.40", "126 (In2Ga) 1.84 2.19 3.74 3.49 3.94 3.75 0.54", "127 (InZn3) 1.94 2.17 1.46 1.40 1.51 1.47 0.36", "128 (InZn3) 1.95 2.10 3.15 2.94 3.27 3.14 0.52", "129 (Ga3Zn) 1.90 2.04 -1.08 -1.08 -1.08 -1.08 0.60", "130 (InGaZn2) 1.93 2.32 -4.35 -4.17 -4.50 -4.35 0.51", "131 (Ga2Zn) 1.83 1.94 5.42 5.11 5.56 5.43 0.46", "132 (In2Ga2) 1.96 2.33 2.61 2.49 2.71 2.59 0.49", "133 (InGa2) 1.82 2.25 4.85 4.48 5.09 4.87 0.74", "134 (Ga3) 1.85 1.94 5.15 4.90 5.30 5.16 0.29", "135 (InGaZn2) 1.96 2.28 2.15 -2.09 2.28 2.16 0.97", "136 (InZn3) 1.92 2.20 2.19 2.01 2.28 2.18 0.58", "137 (InGaZn) 1.81 2.17 4.86 4.66 5.01 4.86 0.29", "138 (GaZn2) 1.79 2.01 3.49 3.20 3.65 3.49 0.89", "139 (Ga2Zn) 1.82 2.13 4.83 4.54 5.00 4.85 0.70", "140 (Ga2Zn) 1.84 1.96 -2.49 -2.37 -2.62 -2.50 0.90", "141 (InGaZn) 1.82 2.03 5.43 4.97 5.71 5.43 0.16", "142 (In2Ga) 1.85 2.22 5.20 4.75 5.48 5.21 0.29", "143 (Ga3) 1.83 1.88 5.32 4.92 5.54 5.34 0.20", "144 (InZn3) 1.95 2.06 -2.99 -2.84 -3.12 -2.98 0.78", "145 (Ga2Zn) 1.82 1.94 4.38 4.08 4.55 4.39 0.11", "146 (Ga3) 1.86 1.86 5.87 5.49 6.06 5.89 0.09", "147 (Ga2Zn) 1.84 2.01 6.24 5.79 6.44 6.25 0.46", "148 (InGa2) 1.89 2.16 4.50 4.20 4.73 4.50 0.48", "149 (Ga3Zn) 1.85 2.34 -3.88 -3.72 -3.98 -3.89 0.54", "150 (In2Zn) 1.89 2.18 -2.12 -1.93 -2.24 -2.12 0.80", "151 (Ga2Zn) 1.87 2.20 5.68 5.37 5.88 5.69 0.66", "152 (InZn2) 1.94 2.10 3.09 2.83 3.27 3.08 0.62", "153 (Ga2Zn) 1.82 2.00 5.68 5.34 5.86 5.68 0.52", "154 (InGaZn) 1.81 2.04 4.47 4.09 4.70 4.48 0.74", "155 (Ga2Zn) 1.79 2.05 -5.31 -5.03 -5.51 -5.34 0.97", "156 (Ga2Zn) 1.84 1.90 5.25 4.96 5.42 5.26 0.38", "157 (InGa2) 1.93 2.10 4.42 4.14 4.58 4.42 0.40", "158 (InGa2) 1.82 2.16 3.96 3.62 4.17 3.98 0.28", "159 (InGaZn) 1.85 2.17 6.10 5.79 6.30 6.10 0.06", "160 (InGa2) 1.87 2.20 4.89 4.63 5.07 4.90 0.50", "161 (Ga2Zn) 1.85 1.94 5.88 5.41 6.09 5.89 0.19", "162 (Ga2Zn) 1.81 1.91 5.04 4.66 5.23 5.06 0.25", "163 (Ga2Zn) 1.85 1.98 4.25 3.98 4.42 4.25 0.38", "164 (InGa2Zn) 1.91 2.33 1.93 1.81 2.07 1.94 0.94", "165 (Ga2Zn2) 1.88 2.24 3.67 3.55 3.78 3.68 0.32", "166 (In2Ga) 1.87 2.48 5.04 4.77 5.24 5.06 0.44", "167 (Ga2Zn) 1.84 2.04 -5.26 -5.00 -5.45 -5.29 0.83"], "mean_size_of_C_Q_MHz": {"all": {"r²SCAN": 4.25, "LAK": 3.99, "HSE06": 4.41, "semicore r²SCAN": 4.26}, "the 68 with 3 metals": {"r²SCAN": 4.89, "LAK": 4.57, "HSE06": 5.07, "semicore r²SCAN": 4.89}, "the 28 with 4 metals": {"r²SCAN": 2.71, "LAK": 2.59, "HSE06": 2.82, "semicore r²SCAN": 2.71}}}, "run_times": ["r²SCAN ground state, with core levels and field gradients, in VASP (168 atoms): 764 s on 16 vCPUs (AMD EPYC).", "LAK ground state, with core levels and field gradients, in VASP (168 atoms): 886 s on 16 vCPUs (AMD EPYC).", "HSE06 ground state, with core levels and field gradients, in VASP (168 atoms): 4,047 s on 16 vCPUs (AMD EPYC).", "semicore r²SCAN ground state, with core levels and field gradients, in VASP (168 atoms): 2,527 s on 16 vCPUs (AMD EPYC)."]}